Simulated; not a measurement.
{"formula": "Li", "space_group": "Im-3m", "property": "relaxed structure and ground state", "method": {"name": "optB86b-vdW", "program": "VASP 6.6.1", "in_general": "The crystal is relaxed with density functional theory in VASP, a plane-wave PAW code, using optB86b-vdW, a nonlocal van der Waals functional, with spin. DFT starts from a learned potential's guess (PET-MAD or PET-OMat) where that lies near the starting structure, and from the starting structure too where the guess goes far. A few collinear magnetic orders are tried wherever a moment survives, and the relaxation keeps the starting symmetry unless such an order lowers it. All this is at 0 K, for perfectly ordered crystals, without zero-point energy, spin–orbit coupling or a Hubbard U. VASP gives the energies, forces and stresses, and our own optimiser moves the atoms and the cell, with the stress corrected for the finite cutoff."}, "values": {"volume_Å3_per_atom": 20.39, "density_g_per_cm3": 0.57, "formation_energy_eV_per_atom": 0.0, "band_gap_eV": 0.0, "magnetic_order": "none"}, "structure": {"cell": {"a": 3.442}, "sites": [["Li", "2a", 0, 0, 0]], "relaxed_in": "optB86b-vdW", "starting_structure": "a measured one from the Crystallography Open Database", "before_relaxation": {"space_group": "Im-3m", "cell": {"a": 3.509}, "sites": [["Li", "2a", 0, 0, 0]]}}, "measured": ["Measured at 293 K: a = 3.509 Å (Covington and Montgomery, The Journal of Chemical Physics, 1957; COD 9012448). The relaxed volume is 5.6% smaller."], "notes_on_the_results": {"notes": ["Relaxed Li: space group Im-3m, 1 atom in the primitive cell, 20.39 Å³ per atom, 0.57 g/cm³", "Neighbours: Li has 14 Li (8 at 2.98 and 6 at 3.44 Å).", "Formation energy: 0.000 eV per atom, from bcc Li (space group Im-3m).", "Magnetism: no moments survive from a start with parallel spins. The first, coarse run had moments, which died in the relaxation.", "Band gap (optB86b-vdW): none, so it is a metal. The density of states at the Fermi level, averaged over about 0.1 eV, is 0.47 per eV per atom."]}, "run_times": {"this_calculation": ["VASP, optB86b-vdW single point (1 atom, 6×6×6 k-mesh, spin-polarised, light settings): 6 s on 16 vCPUs (Intel Xeon).", "The learned potential PET-OMat, finite-difference Hessian to precondition DFT's relaxation, 3 runs (1 atom): 7 to 8 s each on 4 vCPUs (AMD EPYC), summing to 22 s.", "VASP, optB86b-vdW relaxation, 3 runs (1 atom): from 20 s (18×18×18 k-mesh, 3 steps) to 38 s (13×13×13 k-mesh, spin-polarised, 4 steps) on 16 vCPUs (AMD EPYC), summing to 90 s.", "VASP, optB86b-vdW single point with band energies (1 atom, 13×13×13 k-mesh, bands at 198 k-points): 13 s on 16 vCPUs (AMD EPYC).", "Together these used 31 vCPU-minutes."]}}